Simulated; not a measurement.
{"property": "capture of carriers at a defect's level", "host": "β-Si₃N₄", "formula": "Si3N4", "space_group": "P6_3/m", "defect": "Bi on a site of Si", "symbol": "Bi_Si", "level": "(0/-1)", "method": "Every value is calculated by DFT, and not measured, in our plane-wave PAW DFT code. Each is under its method's name: the screened hybrid HSE06; DD-r²SCAN, which is r²SCAN with a share of 1/ε∞ = 0.248 of unscreened exact exchange; the middle-range hybrid HISS; or plain r²SCAN, whose gap is too narrow. The cell has 168 sites, on r²SCAN's lattice, with one mean-value k-point and smooth cutoffs centred on 480 eV (HSE06 and HISS) and 510 eV (DD-r²SCAN and r²SCAN). Each charge's start came from a search of many sites, shapes and spins in r²SCAN and HSE06. HSE06 relaxed those starts. To find two states that a downhill path joins, one charge's structure is then given the other charge and relaxed. Each method relaxed both states at those spins, and followed each along the line through the minima, with closed shells kept unpolarised. Lower electronic states were searched for at both minima's structures, and not at the other points. The points take a looser SCF tolerance than the default, which moved a test's energy by under 0.2 meV. Where the carrier leaves its orbital on the defect, the difference of the two curves is extended as a straight line. Levels have Kumagai and Oba's correction (Phys. Rev. B 89, 195205), and count from that method's own band edges. The ions beyond the cell are added, as a second vibration that a point charge displaces, to the relaxation energies, Huang–Rhys factors, light, barriers and cross-sections. Cross-sections follow Alkauskas, Yan and Van de Walle (Phys. Rev. B 90, 075202), on each method's anharmonic curves. All take HSE06's electron–phonon coupling with the bands within 26 meV of the edge, uncorrected for the cell's charge, and a point charge's Sommerfeld factor at HSE06's harmonic mean mass. That analysis is by our own code. There is no spin–orbit coupling, dispersion term, vibrational entropy or narrowing of the gap by vibrations.", "lab_check": {"result": "This kind missed most of the marks that were set before it was compared with measurements. Only its levels passed. The figures are HSE06's, mostly for Si, Ge and GaN, and no gate oxide or silicon nitride was checked.", "levels": "Passed in HSE06 and DD-r²SCAN, and missed in the other two. 55 of 57 were found, and missed by 0.13 eV on average (10% of the gap), and by up to 0.67. DD-r²SCAN's missed by 0.13, HISS's by 0.18 and r²SCAN's by 0.28. Differences within a host missed by 0.14 eV, which is 90% of their mean size, though those over 0.2 eV had the right sign in 93% of pairs. The only three in oxides (Ga₂O₃ and ZnO) were all about 0.4 eV too shallow (34 to 71% of their depth). HSE06's gaps of GaN and AlN are 8% too narrow, and the other hybrids' 5 to 16% too wide. Oxides' gaps may be further off.", "relaxation_energies": "Missed. 20 were too large by 0.17 eV on average (53% of the measured mean), as an offset and not a factor, and the other hybrids' were larger still. In GaN about 0.07 eV of that comes from how the measured ones are defined. Changes within a host were good to 28%, and those over 0.1 eV had the right sign in 96% of pairs. Ten phonon energies were 37% too low, largely as they leave out the ions beyond the cell.", "light": "Missed. All 16 energies were too low, by 0.45 eV on average (17%; DD-r²SCAN's missed by 12% and HISS's by 11%) and by up to 1.3 in ZnO, though changes over 0.2 eV within a host all had the right sign. Ten widths in GaN were within 11% on average, but their order was unreliable.", "cross_sections": "Missed badly. 30 of 44 got a value. The 16 that release under three times their relaxation energy were off by a median factor of 10, and by up to 10⁵. The other 14 were off by a median factor of about 6,000, and by up to 10¹⁰ or more, nearly all too low, as were all 7 at attractive centres.", "barriers": "Missed. The cross-sections' own had a value for only 11, which missed by 0.02 eV on average, or as much as their size. Of the 16 classical barriers on the curves, 8 were under 0.1 eV, and the rest were 0.12 to 2.3 eV. So a high barrier or a small cross-section here doesn't show that the real capture is slow."}, "known_error": "A random sample, of 69 levels of 25 defects, was repeated in HSE06 in a cell about twice as large, at one k-point. In gaps over 2 eV the levels moved by 0.3% of the gap on average, the relaxation energies by 1.5% of their mean and the barriers by 5% of theirs. In narrower gaps those were 1.3%, 7% and 27%, the last mostly in a few cases. Cross-sections typically moved under twofold, but at worst by over 10⁵ (in Ge). By the later, fuller set of those repeats, about one in nine distances between the minima, and one in seven Huang–Rhys factors, moved by 10% or more. Searching 26 crossings in all coordinates changed their barriers by about 20% of their mean, and lowered 5 by over 0.1 eV. In a small cell, VASP's HSE06 repeated 172 sums of the two relaxation energies to 0.3% of their mean in the wider gaps, and to 0.5% in the narrower. In one more it ended in another electronic state, and was 55% higher. A barrier that rests on an extended curve is rough. Searching 47 defects again, with three times the random moves, found a state that was over 0.1 eV lower at 5 of their 154 stable charges (3%), all in oxides.", "definitions": "Q is the mass-weighted distance along the straight line from the higher charge's minimum (x = 0) to the lower's (x = 1). A charge's relaxation energy is its energy at the other's structure above its own minimum. Its phonon energy is from the cell's curvature along Q about that minimum, and its Huang–Rhys factor counts the phonons in its relaxation. A barrier on the curves is the least classical energy at which the two states meet, with the carrier at its band's edge. Tunnelling or a crossing off the line can make a real activation energy far lower, and a repulsive centre's field adds to it. Marcus's is (released − λ)²/4λ, for the mean relaxation energy λ, where the two are within twofold. A capture is inverted if it releases more than the final charge's relaxation energy. Light's energies are vertical ones, between the level and that band's edge. They're given where they lie in the gap and both charges keep the carrier on the defect, and don't show that it glows. A width is at half height, for a Gaussian. It takes one vibration along the line for all those in the cell, and so is narrower than they would give wherever soft and stiff ones both take part. A cross-section is for direct capture by many phonons alone, into one final structure, and is the coefficient over √(3kT/m), with the density-of-states mass. It leaves out capture through excited or hydrogen-like states, other vibrations, Auger capture and light, so a real one can be far larger. The carrier is taken to be in its band, though many oxides trap holes by themselves. A host's atom between the sites, with an empty site beside it, has sometimes just swung aside by about 1 Å, with its bonds whole. A small v is a vacancy.", "notes_with_values_in_HSE06_unless_they_name_another_method": ["Some of these results are doubtful; see the notes after them."], "band_gap_eV": {"HSE06": 5.77, "DD-r²SCAN": 6.95, "HISS": 6.62, "r²SCAN": 4.99}, "level_above_valence_band_eV": {"HSE06": 1.73, "DD-r²SCAN": 2.37, "HISS": 2.28, "r²SCAN": 1.18}, "distance_between_the_minima_u½Å": {"HSE06": 1.14, "DD-r²SCAN": 1.14, "HISS": 1.14, "r²SCAN": 1.11}, "longest_move_of_an_atom_Å": {"HSE06": 0.11, "DD-r²SCAN": 0.11, "HISS": 0.11, "r²SCAN": 0.1}, "part_of_each_relaxation_energy_from_ions_beyond_the_cell_eV": 0.21, "states": [{"charge": 0, "net_spin_μB": 1, "structure_in_HSE06": "One Bi lies between the sites, with 4 N at 2.14 to 2.53 Å. A 4-fold site of Si is empty, 1.85 Å from the Bi.", "relaxation_energy_eV": {"HSE06": 0.87, "DD-r²SCAN": 0.95, "HISS": 0.99, "r²SCAN": 0.76}, "phonon_energy_meV": {"HSE06": 64, "DD-r²SCAN": 67, "HISS": 69, "r²SCAN": 62}, "Huang_Rhys_factor": {"HSE06": 12.0, "DD-r²SCAN": 13.0, "HISS": 13.0, "r²SCAN": 10.0}}, {"charge": -1, "net_spin_μB": 0, "structure_in_HSE06": "One Bi lies between the sites, with 4 N at 2.13 to 2.54 Å. A 4-fold site of Si is empty, 1.82 Å from the Bi.", "relaxation_energy_eV": {"HSE06": 0.95, "DD-r²SCAN": 1.01, "HISS": 1.04, "r²SCAN": 0.89}, "phonon_energy_meV": {"HSE06": 72, "DD-r²SCAN": 75, "HISS": 77, "r²SCAN": 71}, "Huang_Rhys_factor": {"HSE06": 12.0, "DD-r²SCAN": 12.0, "HISS": 12.0, "r²SCAN": 11.0}}], "electron_capture": {"reaction": "Bi_Si(0) + e⁻ → Bi_Si(-1)", "centre": "neutral", "energy_released_eV": {"HSE06": 4.03, "DD-r²SCAN": 4.58, "HISS": 4.34, "r²SCAN": 3.81}, "barrier_on_the_curves_eV": {"DD-r²SCAN": "over 2.5", "HISS": "over 2.5"}, "Marcus's_barrier_eV": {"HSE06": "over 2.5", "DD-r²SCAN": "over 2.5", "HISS": "over 2.5", "r²SCAN": "over 2.5"}, "emitted_light_eV": {"HSE06": 3.08, "DD-r²SCAN": 3.57, "HISS": 3.3, "r²SCAN": 2.92}, "its_width_at_0_K_eV": {"HSE06": 0.66, "DD-r²SCAN": 0.68, "HISS": 0.69, "r²SCAN": 0.64}, "absorbed_light_that_frees_the_carrier_eV": {"HSE06": 4.91, "DD-r²SCAN": 5.53, "HISS": 5.33, "r²SCAN": 4.56}, "doubts_on_the_cross_section": "In HSE06 the capture releases over three times its relaxation energy, where one vibration gives far too little, and other routes usually take over. The coupling along the line is very weak, as it is where symmetry forbids it, so other vibrations, or a band just past the edge, may carry the capture.", "direct_multiphonon_cross_section_at_300_K_cm²": {"HSE06": "under 1e-24", "DD-r²SCAN": "under 1e-24", "HISS": "under 1e-24", "r²SCAN": "under 1e-24"}, "in_HSE06": {"coupling_eV_per_u½Å": 0.0002, "coupling_taken_at": "Bi_Si(-1)", "Sommerfeld_factor_at_300_K": 1.0}}, "hole_capture": {"reaction": "Bi_Si(-1) + h⁺ → Bi_Si(0)", "centre": "attractive", "energy_released_eV": {"HSE06": 1.73, "DD-r²SCAN": 2.37, "HISS": 2.28, "r²SCAN": 1.18}, "barrier_rests_on_an_extended_curve_in": "HSE06, DD-r²SCAN and r²SCAN", "barrier_on_the_curves_eV": {"r²SCAN": 0.08}, "Marcus's_barrier_eV": {"HSE06": 0.18, "DD-r²SCAN": 0.49, "HISS": 0.39, "r²SCAN": 0.04}, "emitted_light_eV": {"HSE06": 0.86, "DD-r²SCAN": 1.42, "HISS": 1.29, "r²SCAN": 0.43}, "its_width_at_0_K_eV": {"HSE06": 0.61, "DD-r²SCAN": 0.65, "HISS": 0.67}, "absorbed_light_that_frees_the_carrier_eV": {"HSE06": 2.69, "DD-r²SCAN": 3.38, "HISS": 3.33, "r²SCAN": 2.07}, "doubts_on_the_cross_section": "An attractive centre often captures much faster through its hydrogen-like states. A value over 4.2e-14 cm² passes what s-wave scattering allows at 300 K, so it only shows that the capture is very fast.", "direct_multiphonon_cross_section_at_300_K_cm²": {"HSE06": 3.1e-15, "DD-r²SCAN": 3.1e-17, "HISS": 1.6e-16, "r²SCAN": 4.2e-14}, "its_range_among_the_hybrids_in_decades": 2.0, "in_HSE06": {"coupling_eV_per_u½Å": 0.048, "coupling_taken_at": "Bi_Si(0)", "Sommerfeld_factor_at_300_K": 21.0, "coefficient_at_300_K_cm³_per_s": 3.6e-08, "cross_section_cm²": {"150 K": 5.2e-15, "450 K": 2.9e-15}, "its_activation_energy_near_300_K_eV": -0.01}}, "agreement_between_methods": {"the_level_lies": {"in the gap's lower half": "HSE06, DD-r²SCAN, HISS and r²SCAN"}, "the_lower_barrier_on_the_curves_is": {"the hole's": "HSE06, DD-r²SCAN, HISS and r²SCAN"}, "the_electron's_capture_is": {"inverted": "HSE06, DD-r²SCAN, HISS and r²SCAN"}, "the_hole's_capture_is": {"inverted": "HSE06, DD-r²SCAN, HISS and r²SCAN"}, "range_of_λ_among_the_hybrids_as_percent_of_its_mean": 11}, "atoms_in_HSE06": {"orbital_that_takes_the_carrier": "By Löwdin's projections at x = 0.5 and one k-point, which can make like atoms differ, it has 68% on N1 (mostly p), 6% on N5 (mostly p) and 6% on N6 (mostly p), and 3% on the half of the atoms that is furthest from the defect.", "bonds_and_near_distances_that_change_most_Å_from_0_to_-1": ["Si2–N1 1.718 → 1.621", "Si1–N1 1.716 → 1.619", "Si2–N10 1.749 → 1.790", "Si1–N9 1.740 → 1.776", "N8–Si1 1.739 → 1.776", "Si2–N7 1.736 → 1.772"], "columns": "atom | place at x = 0, in Å from the defect's middle | move to x = 1, in Å | moments at x = 0 and 1, in μB | Bader charges likewise", "nearest_atoms": ["Bi1 | 0.77 0.51 0.00 | -0.03 -0.02 0.00 | 0.00 0.00 | 1.65 1.64", "N1 | -2.45 -1.21 0.00 | 0.01 0.00 0.00 | 0.68 0.00 | -1.68 -2.30", "N2 | 0.27 -0.92 1.54 | 0.00 0.00 0.02 | 0.00 0.00 | -2.14 -2.14", "N3 | 0.27 -0.92 -1.55 | 0.00 0.00 -0.02 | 0.00 0.00 | -2.14 -2.14", "N4 | -1.17 1.41 0.00 | -0.01 0.01 0.00 | 0.00 0.00 | -2.15 -2.15", "Si1 | -2.57 -2.92 0.00 | 0.00 0.09 0.00 | 0.05 0.00 | 3.19 3.18", "Si2 | -3.78 -0.13 0.00 | 0.09 -0.05 0.00 | 0.05 0.00 | 3.19 3.18", "N5 | -2.34 -1.18 2.81 | 0.00 0.00 0.10 | 0.06 0.00 | -2.35 -2.39", "N6 | -2.34 -1.18 -2.81 | 0.00 0.00 -0.10 | 0.06 0.00 | -2.35 -2.39", "N7 | -3.80 0.82 1.46 | 0.01 0.00 0.00 | 0.01 0.00 | -2.39 -2.39", "N8 | -3.38 -3.43 -1.45 | 0.01 -0.01 -0.01 | 0.01 0.00 | -2.39 -2.40", "N9 | -3.38 -3.43 1.46 | 0.01 -0.01 0.01 | 0.01 0.00 | -2.39 -2.40", "N10 | -5.22 -1.12 0.00 | 0.00 0.01 0.00 | 0.00 0.00 | -2.40 -2.40"]}, "curves_in_HSE06": {"columns": "x | Q in u½Å | the cell's energy in eV above its own minimum, of Bi_Si(0) | of Bi_Si(-1). Brackets mark a point that the curve leaves out, as one charge's electrons are changing their state there or before it, and a dash one that wasn't obtained.", "points": ["-2.11 | -2.40 | 2.585 | 6.156", "-1.52 | -1.73 | 1.388 | 4.243", "-0.98 | -1.12 | 0.590 | 2.720", "-0.46 | -0.53 | 0.135 | 1.543", "0.00 | 0.00 | 0.000 | 0.747", "0.25 | 0.28 | 0.041 | 0.429", "0.50 | 0.57 | 0.165 | 0.194", "0.75 | 0.85 | 0.374 | 0.050", "1.00 | 1.14 | 0.669 | 0.000", "1.42 | 1.62 | 1.349 | 0.149", "1.84 | 2.10 | (2.127) | 0.614", "2.25 | 2.57 | – | 1.415", "2.67 | 3.05 | – | 2.619"]}, "host_crystal": {"primitive_cell_Å": ["0.0000 0.0000 -2.9061", "3.8027 -6.5865 0.0000", "-7.6055 0.0000 0.0000"], "supercell_matrix": [[0, 2, 1], [0, 1, -1], [-4, -1, 0]], "nearest_image_Å": 13.2, "means_over_directions_in_r²SCAN": {"optical_permittivity": 4.02, "static_permittivity": 7.75, "mean_longitudinal_optical_phonon_meV": 130}, "masses_of_one_band_and_valley_in_HSE06": {"electron": {"density_of_states": 0.71, "harmonic_mean": 0.47}, "hole": {"density_of_states": 1.0, "harmonic_mean": 0.96}}}, "notes_on_the_results": {"notes_with_values_in_HSE06_unless_they_name_another_method": ["This Bi_Si(0) lies 0.07 eV above the lowest that was found at that charge, and so is metastable. The level between the two charges' lowest states is at 1.80 eV from the valence band's edge.", "In Bi_Si(0), Bi has left its site.", "Bi_Si(0) is never the lowest charge (a negative U), by at least 0.18 eV: +1 and -1 are equal at 1.98 eV from the valence band's edge.", "In Bi_Si(-1), Bi has left its site."]}, "run_times": ["HSE06 relaxation and search for lower electronic states in our DFT code, 4 runs (168 atoms): 15 to 22 s each on one H200.", "HSE06 in our DFT code: both charges' relaxations, the points of both curves, and the searches for lower electronic states (168 atoms): 123 s on one H100.", "HSE06 relaxation of the perfect supercell, and band edges in the primitive cell, in our DFT code (168 atoms): 27 s on one H200.", "HSE06 electron–phonon couplings with the band edges in our DFT code (168 atoms): 93 s on one H200.", "DD-r²SCAN in our DFT code: both charges' relaxations, the points of both curves, and the searches for lower electronic states (168 atoms): 151 s on one H200.", "DD-r²SCAN relaxation of the perfect supercell, and band edges in the primitive cell, in our DFT code (168 atoms): 17 s on one H200.", "HISS in our DFT code: both charges' relaxations, the points of both curves, and the searches for lower electronic states (168 atoms): 187 s on one H200.", "HISS relaxation of the perfect supercell, and band edges in the primitive cell, in our DFT code (168 atoms): 37 s on one H200.", "r²SCAN in our DFT code: both charges' relaxations, the points of both curves, and the searches for lower electronic states (168 atoms): 419 s on 32 vCPUs (AMD EPYC).", "r²SCAN relaxation of the perfect supercell, and band edges in the primitive cell, in our DFT code (168 atoms): 12 s on 32 vCPUs (AMD EPYC)."]}